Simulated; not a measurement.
{"formula": "Pd8InTe2", "space_group": "C2/m", "property": "Bader charges", "method": {"name": "r²SCAN, with Bader's analysis of the density", "program": "our DFT code", "known_error": "In our tests on over 100 crystals, our DFT code's and VASP's mean charges of an element differed by 0.01 e in the median, and by about 0.3 e at most, in perchlorates, where our DFT code's match a calculation with all the electrons."}, "notes": ["Sites are numbered by element in the order of the structure's list, and are given only where an element's atoms differ by 0.05 e or more.", "A Bader charge is not an oxidation state: in a salt it's usually smaller, and in an alloy it also counts how the atoms share the space.", "Our own script averages the atoms' charges, and gives any maximum of the density on a bond between two like atoms of a non-metal or metalloid to those atoms.", "Electrons between the atoms, as in an electride, count as an atom's unless the density has a maximum there.", "The values leave out spin–orbit coupling."], "values": {"mean_charges_e": {"Pd": -0.18, "In": 0.84, "Te": 0.29}, "charges_of_unlike_sites_e": {"Pd1": -0.17, "Pd2": -0.16, "Pd3": -0.17, "Pd4": -0.21}, "mean_basin_volumes_Å3": {"Pd": 16.6, "In": 14.9, "Te": 20.4}}, "structure": {"cell": {"a": 15.335, "b": 4.105, "c": 6.349, "beta": 109.24}, "sites": [["Pd", "4i", 0.0857, 0, 0.4564], ["Pd", "4i", 0.1776, 0, 0.9361], ["Pd", "4i", 0.3611, 0, 0.7973], ["Pd", "4i", 0.4634, 0, 0.2576], ["In", "2a", 0, 0, 0], ["Te", "4i", 0.3073, 0, 0.338]], "relaxed_in": "r²SCAN", "starting_structure": "a calculated one from the Alexandria database"}, "ground_state": {"method": "r²SCAN", "program": "our DFT code", "energy_above_hull_meV_per_atom": 10, "magnetic_order": "none"}, "run_times": {"this_property": ["Our DFT code, r²SCAN single point with Bader charges (11 atoms, 512 k-points): 17 s on 16 vCPUs (AMD EPYC)."]}}